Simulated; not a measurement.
{"what": "the Ti 2p, Hf 4f and O 1s XPS lines at a defect", "defect": "H in place of O", "place": "1.6 Å from the electrode's outer plane at interface 1", "stack": "monoclinic HfO₂(001) between Ti₃AlC(001) electrodes", "series": ["XPS lines: Impurities in place of O at interface 1, in a stack of monoclinic HfO₂(001) between Ti₃AlC(001) electrodes, by the element", "XPS lines: H in place of O at the interface, for monoclinic HfO₂ between electrodes, by the electrode"], "model": "The clean cell has 276 atoms and an area of 132 Å², with sides of 11.5 and 11.6 Å. It repeats the electrode and the oxide with no vacuum, so it's a shorted capacitor with two interfaces, whose outer planes of metal are 18.8 Å apart. The electrode is 5 atomic planes of cubic antiperovskite Ti₃AlC(001), ending in its planes of Ti and Al, as a stand-in for TiAlC. It's strained by −1.7% and −3.0% in the plane, to fit the oxide, which has r²SCAN's lattice. The oxide has its exact formula, with no further oxygen for the electrode. From interface 1 to 2, its planes of 10 cations have 10, 20, 20, 20, 20, 20 and 10 O atoms before, between and after them. The learned potential PET-MAD annealed its faces from 2200 K, with springs that kept the electrode whole and the layers from mixing. r²SCAN took the lowest of 2 such stacks, tried 14 local disturbances on it (none of the last round lowered it by over 0.06 eV), and relaxed its atoms and period. It is one model, and a real interface has many structures.", "method": "XPS binding energies by ΔSCF in VASP 6.6.1, with plane waves to 420 eV and PAW potentials, in the meta-GGA r²SCAN, the meta-GGA LAK and the GGA PBEsol, each self-consistent. A binding energy is the total energy with one core electron taken from one atom, less the ground state's, with the atoms held. The valence electrons relax about the hole. The hole is spherical and has no spin, and the other core electrons are frozen, so there are no multiplets, spin–orbit splittings, satellites or widths. The structures were relaxed beforehand in our DFT code's r²SCAN. The runs have the one k-point (¼, ¼, 0), 0.2 eV of Gaussian smearing and no spin. The electron goes to the Fermi level, so the cell stays neutral. The hole's periodic images are removed by this study's own model of a Gaussian charge between grounded plates, with the oxide's calculated optical permittivity. The metal's electrons screen the hole, partly on its own atom, whose gain is counted in the bands within about 1 eV of the Fermi level. Holes are made only in the metal and within about 5.5 Å of it, since in so small a cell a further one and its images can pull the oxide's conduction band down to the Fermi level. The defect has the lowest form that a search found near its site, from starts that were built by rule or proposed by learned potentials. It's named as it was built, and its bonds show what it became. Only a few of the added and near atoms have a hole. Most near ones were picked for a bond to an added atom or for the largest change of their potential in our DFT code, so they aren't typical. The Fermi level sets its charge. Its own images are removed by that model too, with the static permittivity and a charge that is fitted to the far atoms' levels. The PAW files are Al_GW, C, H, Hf_sv_GW, O and Ti_sv. Where mixing didn't settle, a run went on by direct minimisation, and any error from FEXCP is that first try's.", "known_errors": "Against measurements, this study's HSE06 values (r²SCAN's at metals) were off on average by 0.32 eV (28.4%) in 55 shifts of atoms at interfaces or defects (with the right sign in 50 of the 51 of 0.3 eV or more), 0.33 eV (12.1%) in 16 shifts between layers (with the right sign in 16 of the 16 of 0.3 eV or more) and 0.42 eV (42% of a typical shift of 1 eV) in 38 lines counted from another element's or from a metal's Fermi level. Our marks are 25% with nine right signs in ten for each of the first two groups, and 0.5 eV for the third. By those, the first misses. Without GeO₂'s values, whose miss led us to change Ge's PAW file, the first group was 0.29 eV (26.6%) off, and the first misses. 49 more measured values have no calculated one. A measured peak's assignment to a bonding is itself often inferred, and some were measured on another shell, as Ga's and Ge's 3d. Of the shifts in the first two groups, O's 12 were 0.50 eV (32.1%) off. As a test of the frozen core, HSE06's shifts between gas molecules were set against all-electron ΔSCF in PySCF: Ti 2p was, in one shift, 0.29 eV (7%) too large; Hf 4f was, on average over 3 shifts, 0.29 eV (21%) too large; O 1s was, on average over 15 shifts, 0.02 eV (1%) off. The oxide's binding energies include this model's interface dipole, and are probably too high: against 18 measurements, such stacks' barriers for electrons in our DFT code's HSE06 were 0.8 eV off on average (25%) with oxidised interfaces and 1.3 eV (42%) with stoichiometric ones, mostly too low. In r²SCAN, in two stacks on Ru, a 4 × 4 mesh of k-points lowered the metal's line by 0.12 to 0.13 eV, which can be most of a metal atom's shift, and six of the oxide's by up to 0.06 eV (6% of a shift of 1 eV). In four stacks, twice the area moved eight of the oxide's lines by −0.07 to +0.12 eV. It raised most those whose hole draws part of an electron into the oxide, as happens where the barrier is low. ", "notes": ["No value is given where the hole and its periodic images pull an empty level of the oxide down to the Fermi level, and so draw electrons from the metal, which sudden photoemission need not do. That is so in r²SCAN, LAK and PBEsol for Hf137 in the clean stack and Hf140 in the clean stack.", "A hole within 3.5 Å of the metal can take much of an electron from it. Its value is then that of this well-screened state, which lies up to about 1 eV under the poorly screened one, may hold only part of the line's intensity, and doesn't count in a mean line. That is so in r²SCAN, LAK and PBEsol for Hf258 in the clean stack, Hf115 in the clean stack and Hf115 with the defect.", "With spin, our DFT code's r²SCAN gives some of the clean stack's atoms moments of up to 0.7 μB, which these runs lack."], "conventions": "A shift is positive where the binding energy is higher, and counts from a layer's mean line in the clean stack: Ti 2p from that of the electrode and Hf 4f and O 1s from that of the monoclinic HfO₂(001). A mean line is that of the layer's regular inner atoms, with their mean initial state and the mean screening of up to three of them. In the oxide they are those 3 to 5.5 Å from the metal, which screens them more than it would a thick film, and so unevenly that this zero is uncertain by a few tenths of an eV. A shift's initial-state part is that of the core's Kohn–Sham level in the ground state, and its final-state part is the rest, which comes from how the hole is screened. Each binding energy is calculated as a difference from the same line in a gas, and put on an absolute scale by the measured Ti 2p₃/₂ at 465.4 eV in TiCl₄ (as given in Kahk, Faraday Discuss., 236, 364, 2022) and O 1s at 539.9 eV in H₂O (as given in Huang, J. Chem. Theory Comput., 20, 7990, 2024). A shift uses no measured value. Bader charges are our DFT code's, in r²SCAN, without the hole. Atoms keep their numbers in the clean stack. A depth counts from the plane that divides two layers, which an interface's own atoms can lie on either side of. Added atoms follow the last. A change is an atom's binding energy with the defect, less its own in the clean stack. Places in Å count from the defect's centre, with z across the layers.", "mean_lines_of_the_clean_stack": [{"line": "Ti 2p", "layer": "electrode", "inner_atoms": 10, "of_which_a_hole_counts_in_the_mean": 1, "shift_eV": "the zero", "Ti 2p₃/₂ binding energy from the Fermi level, eV": {"r²SCAN": 454.18, "LAK": 454.11, "PBEsol": 454.59}, "standard_deviation_of_their_initial_state_shifts_in_PBEsol_eV": 0.14}, {"line": "Hf 4f", "layer": "monoclinic HfO₂(001)", "inner_atoms": 15, "of_which_a_hole_counts_in_the_mean": 0, "shift_eV": "the zero", "standard_deviation_of_their_initial_state_shifts_in_PBEsol_eV": 0.2}, {"line": "O 1s", "layer": "monoclinic HfO₂(001)", "inner_atoms": 40, "of_which_a_hole_counts_in_the_mean": 3, "shift_eV": "the zero", "O 1s binding energy from the Fermi level, eV": {"r²SCAN": 531.75, "LAK": 531.73, "PBEsol": 531.76}, "standard_deviation_of_their_initial_state_shifts_in_PBEsol_eV": 0.21, "part of the line that is screening by the other layers, in the continuum model, eV": -0.27}], "the_same_atoms_in_the_clean_stack": [{"atom": "Ti95", "place": "in the electrode's outer plane at interface 1", "bonds_angstrom": {"O105": 1.96, "C80": 2.14, "Al93": 2.648, "Al94": 2.735, "Al87": 2.911, "Al96": 3.109}, "bader_charge": 1.27, "Ti 2p shift, eV": {"r²SCAN": 0.45, "LAK": 0.49, "PBEsol": 0.4}, "parts_of_PBEsol's_shift_eV": {"initial_state": 0.5, "final_state": -0.1}, "Ti 2p₃/₂ binding energy from the Fermi level, eV": {"r²SCAN": 454.63, "LAK": 454.61, "PBEsol": 454.98}}, {"atom": "Hf115", "place": "3.1 Å into the monoclinic HfO₂(001) from the electrode's outer plane at interface 1", "bonds_angstrom": {"O105": 2.004, "O121": 2.039, "O100": 2.065, "O135": 2.13, "O130": 2.175, "O124": 2.176}, "bader_charge": 2.65, "Hf 4f binding energy from the Fermi level, less that of gaseous HfF₄ from the vacuum, eV": {"r²SCAN": -8.39, "LAK": -8.23, "PBEsol": -8.41}, "its_gain_of_electrons_with_the_hole_in_r²SCAN": 0.7}, {"atom": "O130", "place": "4.3 Å into the monoclinic HfO₂(001) from the electrode's outer plane at interface 1", "bonds_angstrom": {"Hf145": 2.125, "Hf115": 2.175, "Hf139": 2.179, "Hf110": 2.253}, "bader_charge": -1.39, "O 1s shift, eV": {"r²SCAN": 0.33, "LAK": 0.32, "PBEsol": 0.32}, "parts_of_PBEsol's_shift_eV": {"initial_state": 0.34, "final_state": -0.02}, "O 1s binding energy from the Fermi level, eV": {"r²SCAN": 532.07, "LAK": 532.05, "PBEsol": 532.08}, "its_gain_of_electrons_with_the_hole_in_r²SCAN": 0.0}], "with_the_defect": [{"place": "1.6 Å into the monoclinic HfO₂(001) from the electrode's outer plane at interface 1", "new_bonds_angstrom": {"Ti95–H277": 1.81, "Hf109–H277": 2.09, "Hf111–O135": 2.54, "Hf115–H277": 2.01}, "atoms_with_a_hole": [{"atom": "Ti95", "which": "bonded to the added H", "place": "in the electrode's outer plane at interface 1", "bonds_angstrom": {"H277": 1.814, "C80": 2.163, "Al93": 2.671, "Al94": 2.733, "Al87": 2.828}, "bader_charge": 1.14, "Ti 2p shift, eV": {"r²SCAN": 0.24, "LAK": 0.28, "PBEsol": 0.19}, "parts_of_PBEsol's_shift_eV": {"initial_state": 0.26, "final_state": -0.07}, "Ti 2p₃/₂ binding energy from the Fermi level, eV": {"r²SCAN": 454.41, "LAK": 454.4, "PBEsol": 454.78}, "change_eV": {"r²SCAN": -0.21, "LAK": -0.21, "PBEsol": -0.21}, "parts_of_PBEsol's_change_eV": {"initial_state": -0.25, "final_state": 0.04}}, {"atom": "Hf115", "which": "bonded to the added H", "place": "2.9 Å into the monoclinic HfO₂(001) from the electrode's outer plane at interface 1", "bonds_angstrom": {"H277": 2.013, "O121": 2.035, "O100": 2.093, "O124": 2.144, "O135": 2.178, "O130": 2.374}, "bader_charge": 2.18, "Hf 4f binding energy from the Fermi level, less that of gaseous HfF₄ from the vacuum, eV": {"r²SCAN": -9.01, "LAK": -8.86, "PBEsol": -8.91}, "its_gain_of_electrons_with_the_hole_in_r²SCAN": 0.83, "change_eV": {"r²SCAN": -0.62, "LAK": -0.64, "PBEsol": -0.5}, "parts_of_PBEsol's_change_eV": {"initial_state": -0.06, "final_state": -0.44}}, {"atom": "O130", "which": "3.7 Å from the defect's centre", "place": "4.3 Å into the monoclinic HfO₂(001) from the electrode's outer plane at interface 1", "bonds_angstrom": {"Hf145": 2.113, "Hf139": 2.132, "Hf110": 2.229, "Hf115": 2.374}, "bader_charge": -1.38, "O 1s shift, eV": {"r²SCAN": -0.05, "LAK": -0.06, "PBEsol": -0.01}, "parts_of_PBEsol's_shift_eV": {"initial_state": 0.08, "final_state": -0.09}, "O 1s binding energy from the Fermi level, eV": {"r²SCAN": 531.69, "LAK": 531.67, "PBEsol": 531.75}, "its_gain_of_electrons_with_the_hole_in_r²SCAN": 0.01, "change_eV": {"r²SCAN": -0.38, "LAK": -0.38, "PBEsol": -0.33}, "parts_of_PBEsol's_change_eV": {"initial_state": -0.26, "final_state": -0.07}}], "near_atoms_angstrom": {"H277": [0.0, 0.0, 0.0], "Ti95": [-0.28, 1.05, -1.45], "Hf115": [-1.52, -0.4, 1.26], "Hf109": [1.71, 0.65, 1.01], "O124": [0.32, -0.2, 2.33], "O100": [-1.46, -2.1, 0.04], "Al96": [-0.51, -1.96, -1.59], "O103": [2.51, -1.13, 0.55], "Al94": [2.42, 1.0, -1.86], "Ti90": [2.51, -1.71, -1.46], "Al87": [-3.11, 1.0, -1.42], "O135": [-1.93, 0.99, 2.88], "O129": [1.1, 2.32, 2.6], "O130": [-1.23, -2.28, 2.67], "C80": [-0.43, 0.9, -3.6], "O119": [1.05, -3.15, 1.76], "Ti79": [0.95, -0.57, -3.62]}, "PBEsol's initial-state changes of the near atoms' lines, with no hole, eV": {"Ti95 2p": -0.25, "Hf115 4f": -0.06, "Hf109 4f": -0.09, "O124 1s": 0.23, "O100 1s": 0.02, "Al96 2p": 0.09, "O103 1s": -0.06, "Al94 2p": 0.02, "Ti90 2p": -0.02, "Al87 2p": 0.02, "O135 1s": 0.11, "O129 1s": 0.02, "O130 1s": -0.26, "C80 1s": 0.05, "O119 1s": -0.02, "Ti79 2p": -0.05}}], "agreement_of_the_functionals_on_the_changes": {"margin": 0.1, "all methods": {"on_each_atom's_sign": {"agree": 3, "disagree": 0}, "on_each_pair's_order": {"agree": 3, "disagree": 0}}, "LAK against r²SCAN": {"on_each_atom's_sign": {"agree": 3, "disagree": 0}, "on_each_pair's_order": {"agree": 3, "disagree": 0}, "mean_difference": -0.00667, "mean_absolute_difference_as_percent_of_the_mean_size": 1.7, "mean_absolute_difference_in_changes_between_atoms_as_percent_of_their_mean_size": 4.9}, "PBEsol against r²SCAN": {"on_each_atom's_sign": {"agree": 3, "disagree": 0}, "on_each_pair's_order": {"agree": 3, "disagree": 0}, "mean_difference": 0.0567, "mean_absolute_difference_as_percent_of_the_mean_size": 14.0, "mean_absolute_difference_in_changes_between_atoms_as_percent_of_their_mean_size": 29.3}}, "median minutes for one hole on 32 CPUs, with each functional starting from the last one's orbitals": {"PBEsol": 44.2, "r²SCAN": 15.8, "LAK": 25.6}, "run_times": ["single points of the ground state in VASP, in PBEsol, then r²SCAN, then LAK, 2 runs (276 atoms): 2,864 to 4,278 s each on 32 vCPUs (AMD EPYC, Intel Xeon).", "single points with a core hole in VASP, in PBEsol, then r²SCAN, then LAK, 13 runs (276 atoms): 2,540 to 8,009 s each on 32 vCPUs (AMD EPYC)."]}